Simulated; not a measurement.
{"formula": "Y6GeBi2Te3", "space_group": "C2/m", "property": "relaxed structure and formation energy", "method": {"name": "r²SCAN+rVV10", "program": "our DFT code"}, "notes": ["A learned potential took the relaxation's first steps, and DFT finished it. No distortion of lower symmetry was looked for, except any that an order of spins or orbitals brings, so the crystal may be unstable against one.", "The values with spin–orbit coupling rest on a further run, with no atom moved. All the others leave it out. In our tests on six compounds, our DFT code and VASP differed by 0.01 eV per atom on average in the coupling's effect on the formation energy.", "The hull is built from a list of measured and predicted phases of these elements, in the same method. Most of those were relaxed by a learned potential and then loosely by DFT, which in a few left the potential's cell as it was.", "In our tests the cohesive energies of 22 transition metals missed by 0.4 eV per atom on average, and a compound carries its elements' errors in proportion.", "Without spin–orbit coupling, which lowers free atoms of Tl, Pb, Bi and Po, the cohesive energy is too high.", "The states at the Fermi level are averaged over about 0.1 eV.", "A label such as Y1 counts that element's sites, in the structure's order.", "The formation energy is relative to hcp Y (ferromagnetic in r²SCAN+rVV10, unlike the real metal; the moments lower that metal by about 40 meV per Y atom), diamond Ge, rhombohedral Bi and trigonal Te.", "Our list of phases has no other structure of this formula, so none was compared."], "values": {"formation_energy_eV_per_atom": -1.404, "energy_above_hull_meV_per_atom": 13, "cohesive_energy_eV_per_atom": 4.96, "band_gap_eV": 0.0, "states_at_fermi_level_per_eV_per_atom": 0.33, "unenhanced_sommerfeld_coefficient_mJ_per_K2_per_mol_of_atoms": 0.79, "density_g_per_cm3": 6.66, "volume_Å3_per_atom": 29.25, "magnetic_order": "none", "formation_energy_with_spin_orbit_eV_per_atom": -1.392, "band_gap_with_spin_orbit_eV": 0.0, "states_at_fermi_level_with_spin_orbit_per_eV_per_atom": 0.34, "dimensions_of_bonding": 3, "is_polar": false, "nearest_neighbours_Å": {"Y–Ge": 2.85, "Y–Bi": 3.07, "Y–Te": 3.07}, "neighbours": {"Y1": "1 Ge at 2.85 Å, 2 Bi at 3.08 Å and 3 Te (2 at 3.10 and 1 at 3.25 Å)", "Y2": "3 Bi (2 at 3.07 and 1 at 3.10 Å) and 3 Te (1 at 3.07 and 2 at 3.09 Å)", "Y3": "2 Ge at 2.92 Å, 1 Bi at 3.11 Å and 3 Te (1 at 3.15 and 2 at 3.25 Å)", "Ge": "6 Y (2 at 2.85 and 4 at 2.92 Å) [octahedron, angles 84 to 96°]", "Bi": "6 Y at 3.07 to 3.11 Å [octahedron, angles 82 to 95°]", "Te1": "6 Y (2 at 3.07 and 4 at 3.25 Å) [TeY₆ octahedron, angles 84 to 96°]", "Te2": "6 Y at 3.09 to 3.25 Å [TeY₆ octahedron, angles 81 to 96°]"}, "shortest_distances_of_other_pairs_Å": {"Y–Y": 3.9}, "lowest_mixture_of_other_formulas": [{"formula": "Y4Bi3Te", "space_group": "I4/mmm", "share_of_atoms": 0.444, "formation_energy_eV_per_atom": -1.272, "structure_is_from": "Alexandria"}, {"formula": "Y3GeTe2", "space_group": "C2/m", "share_of_atoms": 0.444, "formation_energy_eV_per_atom": -1.526, "structure_is_by_analogy": true}, {"formula": "Y6GeTe5", "space_group": "C2/m", "share_of_atoms": 0.111, "formation_energy_eV_per_atom": -1.56, "structure_is_from": "Alexandria"}], "energy_above_that_mixture_meV_per_atom": 13}, "structure": {"cell": {"a": 19.007, "b": 4.339, "c": 8.736, "beta": 103.05}, "sites": [["Y", "4i", 0.1538, 0, 0.0782], ["Y", "4i", 0.1657, 0, 0.5809], ["Y", "4i", 0.4995, 0, 0.2228], ["Ge", "2a", 0, 0, 0], ["Bi", "4i", 0.3331, 0, 0.6666], ["Te", "2c", 0, 0, 0.5], ["Te", "4i", 0.3296, 0, 0.1646]], "relaxed_in": "r²SCAN+rVV10", "before_relaxation": {"source": "a calculated one from the Alexandria database", "space_group": "C2/m", "cell": {"a": 19.149, "b": 4.367, "c": 8.795, "beta": 103.04}, "sites": [["Y", "4i", 0.1532, 0, 0.0773], ["Y", "4i", 0.165, 0, 0.5817], ["Y", "4i", 0.4993, 0, 0.2222], ["Ge", "2a", 0, 0, 0], ["Bi", "4i", 0.3329, 0, 0.6663], ["Te", "2c", 0, 0, 0.5], ["Te", "4i", 0.3293, 0, 0.1641]]}}, "notes_on_the_results": {"notes": ["Through its 3 Te, each Y shares edges with 3 Y, and corners with 9 Y (Y–Te–Y 81 to 180°). That count leaves out Ge and Bi.", "No lower state came from starting with parallel spins."], "on_the_method": {"known_error": "On compounds with a large volume per atom in our tests, it missed measured formation enthalpies by 0.06 eV per atom and volumes by 1.7% on average. Its competing phases and elements may have used any of our builds. Put on one zero, their energies agreed within 0.13 meV per atom in nine of ten, but about one magnetic run in fifty ended in another state."}}, "run_times": {"relaxation_and_ground_state": ["The learned potential PET-MAD, first guess at the structure, which DFT may not use (12 atoms): 12 s on 4 vCPUs (AMD EPYC).", "Our DFT code, r²SCAN+rVV10 single point (12 atoms, 36 k-points, spin-polarised): 21 s on 4 vCPUs (AMD EPYC).", "Our DFT code, r²SCAN+rVV10 single point, 4 runs (12 atoms): from 7 s (96 k-points, light settings) to 19 s (288 k-points) on 16 vCPUs (AMD EPYC), summing to 49 s.", "Our DFT code, r²SCAN+rVV10 relaxation (12 atoms, 120 k-points, 5 steps): 20 s on 16 vCPUs (AMD EPYC).", "Our DFT code, r²SCAN+rVV10 single point with band energies (12 atoms, 144 k-points, bands at 204 k-points): 32 s on 16 vCPUs (AMD EPYC).", "Our DFT code, r²SCAN+rVV10 single point with density of states (12 atoms, 64 k-points, 512-point k-mesh for the density of states): 14 s on 16 vCPUs (AMD EPYC).", "Our DFT code, r²SCAN+rVV10+SOC single point with density of states (12 atoms, 64 k-points, 512-point k-mesh for the density of states): 64 s on 16 vCPUs (AMD EPYC).", "Together these used 50 vCPU-minutes."]}}